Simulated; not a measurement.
{"formula": "Ag2PbCuF8", "space_group": "P-1", "property": "band gap", "method": {"name": "HSE06, without phonons or spin–orbit coupling, but for the values that name the coupling", "program": "dft", "known_error": "In our tests on 44 magnetic insulators of 3d metals, HSE06 missed the measured gap, mostly an edge of absorption, by 0.7 eV on average, and was usually too wide."}, "notes": ["Whether the gap is direct is judged in the zone of the magnetic cell, which is twice as large as the crystal's primitive cell and folds its bands.", "That is with the moments along c, and is only an estimate, since a magnet's band edges may be other states in the two methods.", "The remaining notes are on the crystal's structure and ground state.", "r²SCAN can choose the wrong magnetic order, or give one to a crystal that really has none."], "values": {"band_gap_eV": 1.91, "gap_type": "indirect", "least_direct_gap_eV": 1.96, "band_gap_with_spin_orbit_eV": 1.9}, "structure": {"cell": {"a": 4.741, "b": 5.214, "c": 7.189, "alpha": 82.87, "beta": 90.47, "gamma": 87.94}, "sites": [["Ag", "2i", 0.4776, 0.4781, 0.2708], ["Pb", "1a", 0, 0, 0], ["Cu", "1b", 0, 0, 0.5], ["F", "2i", 0.165, 0.7674, 0.3056], ["F", "2i", 0.1597, 0.7892, 0.7218], ["F", "2i", 0.3056, 0.224, 0.4887], ["F", "2i", 0.3958, 0.2735, 0.9658]], "relaxed_in": "r²SCAN", "starting_structure": "a calculated one from the Alexandria database"}, "ground_state": {"method": "r²SCAN", "program": "dft", "energy_above_hull_meV_per_atom": 48, "band_gap_eV": 0.36, "band_gap_with_spin_orbit_eV": 0.35, "magnetic_order": "antiferromagnetic"}, "notes_on_the_results": {"notes": ["The gap with spin–orbit coupling is HSE06's, less the 0.01 eV that the coupling takes from the gap in r²SCAN on this structure.", "The coupling changes the ground state's gap by at most a third, and on average narrows its direct gaps by under a third of the least one, so the bands are taken not to be inverted by it."]}, "run_times": {"this_property": ["HSE06 single point with band energies (24 atoms, 24 k-points, bands at 7 k-points, spin-polarised): 2.2 min on 16 vCPUs (Intel Xeon)."]}}